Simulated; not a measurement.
{"formula": "Zr3Ni2PdZn3", "space_group": "P-62m", "property": "Bader charges", "method": {"name": "r²SCAN, with Bader's analysis of the density", "program": "our DFT code", "known_error": "In our tests on over 100 crystals, our DFT code's and VASP's mean charges of an element differed by 0.01 e in the median, and by about 0.3 e at most, in perchlorates, where our DFT code's match a calculation with all the electrons."}, "notes": ["A Bader charge is not an oxidation state: in a salt it's usually smaller, and in an alloy it also counts how the atoms share the space.", "Our own script averages the atoms' charges, and gives any maximum of the density on a bond between two like atoms of a non-metal or metalloid to those atoms.", "Electrons between the atoms, as in an electride, count as an atom's unless the density has a maximum there."], "values": {"mean_charges_e": {"Zr": 1.56, "Ni": -1.33, "Pd": -1.07, "Zn": -0.31}, "mean_basin_volumes_Å3": {"Zr": 14.4, "Ni": 17.8, "Pd": 19.4, "Zn": 15.3}}, "structure": {"cell": {"a": 6.993, "c": 3.402}, "sites": [["Zr", "3f", 0.4065, 0, 0], ["Ni", "2d", "1/3", "2/3", 0.5], ["Pd", "1a", 0, 0, 0], ["Zn", "3g", 0.7267, 0, 0.5]], "relaxed_in": "r²SCAN", "starting_structure": "a calculated one from the Open Quantum Materials Database"}, "ground_state": {"method": "r²SCAN", "program": "our DFT code", "energy_above_hull_meV_per_atom": 0, "magnetic_order": "none"}, "run_times": {"this_property": ["Our DFT code, r²SCAN single point with Bader charges (9 atoms, 735 k-points): 34 s on 4 vCPUs (AMD EPYC)."]}}